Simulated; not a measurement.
{"formula": "RbLuO2", "space_group": "R-3m", "property": "elastic stiffness", "method": {"name": "r²SCAN, from the stresses under strains of about 1% with the atoms relaxed, at 0 K", "program": "dft", "known_error": "In our tests of r²SCAN on semiconductors and insulators without moments, the bulk modulus was typically 6% from the measured one (167 crystals), and the shear modulus 4%, mostly too high (57)."}, "notes": ["The constants are the independent ones, in Voigt's notation, with x along a and y in the plane of a and b.", "The first three moduli are a polycrystal's, as Hill's means of Reuss's and Voigt's bounds, and they give the sound speeds and the Debye temperature. The hydrostatic bulk modulus is a single crystal's, in the limit of zero pressure. The minimum conductivity is Cahill's estimate of what vibrations alone would carry in the same solid fully disordered, at high temperature, and isn't the crystal's.", "An elastically stable crystal can still have unstable vibrations.", "The remaining notes are on the crystal's structure and ground state.", "The gap in r²SCAN is typically 20 to 30% too narrow, by our tests."], "structure": {"cell": {"a": 3.4, "c": 19.464}, "sites": [["Rb", "3a", 0, 0, 0], ["Lu", "3b", 0, 0, 0.5], ["O", "6c", 0, 0, 0.2246]], "relaxed_in": "r²SCAN", "starting_structure": "a measured one from the Crystallography Open Database"}, "values": {"bulk_modulus_GPa": 94.3, "shear_modulus_GPa": 57.7, "young_modulus_GPa": 144, "poisson_ratio": 0.25, "elastically_stable": true, "elastic_constants_GPa": {"C11": 209, "C12": 54.8, "C13": 37.2, "C33": 177, "C44": 38.0, "C14": 7.7}, "density_g_per_cm3": 7.47, "hydrostatic_bulk_modulus_GPa": 93.7, "bulk_modulus_bounds_GPa": [93.7, 94.9], "shear_modulus_bounds_GPa": [53.7, 61.7], "universal_anisotropy_index": 0.76, "bulk_over_shear_modulus": 1.63, "young_moduli_along_x_y_z_GPa": [188, 188, 167], "linear_compressibilities_along_x_y_z_per_TPa": [3.18, 3.18, 4.3], "longitudinal_sound_speed_km_per_s": 4.79, "transverse_sound_speed_km_per_s": 2.78, "mean_sound_speed_km_per_s": 3.08, "debye_temperature_K": 362, "minimum_lattice_thermal_conductivity_W_per_m_K": 0.9}, "measured": ["Measured: density 7.6 g/cm³."], "ground_state": {"method": "r²SCAN", "program": "dft", "energy_above_hull_meV_per_atom": 0, "magnetic_order": "none"}, "run_times": {"this_property": ["r²SCAN relaxation in a fixed cell for the elastic constants, 4 runs (4 atoms, 338 k-points, 3 steps): 7 to 13 s each on 4 vCPUs, summing to 34 s."]}}